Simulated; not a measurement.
{"formula": "Ca2NiSbO6", "space_group": "P-1", "property": "electric field gradients and quadrupole couplings", "method": {"name": "r²SCAN+U (U = 2.4 eV on Ni)", "program": "our DFT code", "known_error": "In our tests on 74 crystals, none a known magnet or with a U, 83 quadrupole couplings lay typically 10% from the measured ones, but small ones can be far off, and in four salts with nearly degenerate d orbitals Fe's Mössbauer splittings were mostly 1.6 to 3 times too large."}, "notes": ["The gradients are for atoms at rest. Vzz is the tensor's principal value of largest size. A coupling is the size of eQVzz/h, for the isotope's tabulated quadrupole moment Q (Stone, IAEA, INDC(NDS)-0833, 2021). A site's number counts its element's sites in the structure's order.", "Spin–orbit coupling is left out, which can move the gradients at and beside Sb. In our tests it moved some heavy elements' by next to nothing, and Bi's in Bi₂Se₃ by over half.", "The gradients are those of the magnetic state, whose order, uneven filling of the orbitals or slight distortion can give a site a gradient or an asymmetry that the structure's symmetry forbids. Where it makes a site's atoms differ, the largest is given. An NQR line leaves out the hyperfine field of that order, which would split it.", "The remaining notes are on the crystal's structure and ground state.", "In our tests on oxides, the gap in r²SCAN with a U missed measured ones by 0.5 eV on average, and was about as often too wide as too narrow.", "r²SCAN+U can choose the wrong magnetic order, or give one to a crystal that really has none.", "With a U, an order of the d orbitals can distort a crystal far more than it really does."], "caution": "Some of these results are doubtful; see the notes after them.", "structure": {"cell": {"a": 5.45, "b": 5.572, "c": 7.517, "alpha": 89.47, "beta": 89.76, "gamma": 86.6}, "sites": [["Ca", "2i", 0.0056, 0.5525, 0.2494], ["Ca", "2i", 0.4858, 0.0509, 0.2495], ["Ni", "1a", 0, 0, 0], ["Ni", "1h", 0.5, 0.5, 0.5], ["Sb", "1b", 0, 0, 0.5], ["Sb", "1e", 0.5, 0.5, 0], ["O", "2i", 0.0917, 0.0275, 0.7556], ["O", "2i", 0.1917, 0.28, 0.4539], ["O", "2i", 0.2156, 0.308, 0.0426], ["O", "2i", 0.2947, 0.8025, 0.0463], ["O", "2i", 0.3033, 0.7903, 0.45], ["O", "2i", 0.408, 0.5323, 0.7438]], "relaxed_in": "r²SCAN+U (U = 2.4 eV on Ni)", "starting_structure": "a calculated one from the Alexandria database"}, "values": {"sites": {"Ca1": {"Vzz_1e21_V_per_m2": -2.66, "asymmetry": 0.68, "isotope": "43Ca", "quadrupole_coupling_size_MHz": 2.62, "highest_NQR_line_MHz": 0.534}, "Ca2": {"Vzz_1e21_V_per_m2": -2.28, "asymmetry": 0.18, "isotope": "43Ca", "quadrupole_coupling_size_MHz": 2.25, "highest_NQR_line_MHz": 0.481}, "Ni1": {"Vzz_1e21_V_per_m2": -2.51, "asymmetry": 0.18, "isotope": "61Ni", "quadrupole_coupling_size_MHz": 9.83, "highest_NQR_line_MHz": 4.94}, "Ni2": {"Vzz_1e21_V_per_m2": -2.82, "asymmetry": 0.14, "isotope": "61Ni", "quadrupole_coupling_size_MHz": 11.0, "highest_NQR_line_MHz": 5.53}, "Sb1": {"Vzz_1e21_V_per_m2": -9.03, "asymmetry": 0.25, "Vzz_axis": "towards a neighbouring O", "isotope": "121Sb", "quadrupole_coupling_size_MHz": 119, "highest_NQR_line_MHz": 35.1}, "Sb2": {"Vzz_1e21_V_per_m2": -9.31, "asymmetry": 0.13, "Vzz_axis": "towards a neighbouring O", "isotope": "121Sb", "quadrupole_coupling_size_MHz": 122, "highest_NQR_line_MHz": 36.5}, "O1": {"Vzz_1e21_V_per_m2": 12.5, "asymmetry": 0.33, "isotope": "17O", "quadrupole_coupling_size_MHz": 7.75, "highest_NQR_line_MHz": 2.28}, "O2": {"Vzz_1e21_V_per_m2": 10.7, "asymmetry": 0.04, "isotope": "17O", "quadrupole_coupling_size_MHz": 6.64, "highest_NQR_line_MHz": 1.99}, "O3": {"Vzz_1e21_V_per_m2": 10.9, "asymmetry": 0.05, "isotope": "17O", "quadrupole_coupling_size_MHz": 6.77, "highest_NQR_line_MHz": 2.03}, "O4": {"Vzz_1e21_V_per_m2": 12.5, "asymmetry": 0.24, "isotope": "17O", "quadrupole_coupling_size_MHz": 7.74, "highest_NQR_line_MHz": 2.3}, "O5": {"Vzz_1e21_V_per_m2": 12.6, "asymmetry": 0.16, "isotope": "17O", "quadrupole_coupling_size_MHz": 7.79, "highest_NQR_line_MHz": 2.33}, "O6": {"Vzz_1e21_V_per_m2": 12.6, "asymmetry": 0.26, "isotope": "17O", "quadrupole_coupling_size_MHz": 7.83, "highest_NQR_line_MHz": 2.32}}}, "ground_state": {"method": "r²SCAN+U", "program": "our DFT code", "energy_above_hull_meV_per_atom": 44, "magnetic_order": "ferromagnetic", "kind_of_order_is_decided_in_this_method": false}, "notes_on_the_results": {"notes": ["By Löwdin's projections, Sb1's p orbital along the axis of Vzz holds 0.60 electrons, and the two across it 0.60 each on average; Sb2's p orbital along the axis of Vzz holds 0.61 electrons, and the two across it 0.60 each on average. These counts move charge from anions to cations, so they compare only between sites with like neighbours, and to about 0.03 electron. In our tests an imbalance of under 0.2 electron followed the gradient poorly.", "The gradient at Ni1 and Ni2 is less sure than the known error says. In our repeats of gradients over 0.3 × 10²¹ V/m² that passed our other checks, our DFT code's and VASP's sizes differed by over a quarter at 17 of 48 sites of Ni and 12 of 44 of Ir, against 4% of all others.", "The remaining notes are on the crystal's structure and ground state.", "The crystal's relaxation began in space group P2_1/c with 20 atoms in the primitive cell, and didn't keep that symmetry.", "The magnetic order is undecided, since the lowest states are too close to rank with confidence.", "The gap depends on the order: in r²SCAN+U and on the same k-points, another state, with opposed spins and no net moment, has a gap that is 0.17 eV wider.", "The electrons with a U may settle in several states, and this is the lowest that a search found in this cell."]}, "run_times": {"this_property": ["Our DFT code, r²SCAN+U single point with electric field gradients (40 atoms, 96 k-points, spin-polarised): 3.6 min on 16 vCPUs (AMD EPYC).", "Our DFT code, r²SCAN+U single point (40 atoms, 96 k-points, spin-polarised): 3.6 min on 16 vCPUs (AMD EPYC).", "Together these used 1.9 vCPU-hours."]}}